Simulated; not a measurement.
{"fragment": "AlCl2", "formula": "AlCl2", "face": "NiAl(100)", "about": "Part of a network of reactions for the thermal atomic layer deposition of NiAl on itself. The slab was cut from the crystal at rev-vdW-DF2's lattice (a = 2.881 Å), and is 8.6 Å thick, with its lowest 57% of atoms held and Al outermost. In rev-vdW-DF2 its surface energy is 26% above that of the lowest face that was tried, (110), at chemical potentials midway between those of the film's equilibria with its two neighbouring solids. In rev-vdW-DF2's tests of this slab with Cl, CO and an adatom, a finer k-mesh than the energies' moved an energy of adsorption by up to 0.02 eV (1.4%), a wider cell (where the site was the same) by 0.007 eV (0.4%), and more held layers by 0.03 eV (1.9%), where the percentages are of those energies' mean size.", "method": "Plane-wave PAW DFT. rev-vdW-DF2 made the structures and vibrations, from starts that learned potentials proposed, and r²SCAN+rVV10, optB88-vdW and RPBE are single points on those structures. optB88-vdW is close kin to rev-vdW-DF2, so their agreement shows little, and RPBE has no dispersion, so it binds large fragments too weakly. A star marks what is adsorbed. Each fragment is alone in its cell on a clean face, where a film that grows is crowded and rough. Energies are electronic, with no zero-point energy unless they say so. The slab is Al48Ni36, with its lowest 48 atoms held, in a cell of 1.00 nm² by 25 Å, with a dipole correction. Its k-mesh is 2×2 shifted for structures and 3×3 shifted for energies, which are extrapolated from a Gaussian smearing of 0.2 eV. Each energy had a search for lower electronic states. rev-vdW-DF2's also tested for a magnet, and the other methods have spin only where it found one. Free molecules and solids were relaxed in rev-vdW-DF2 too, in cells and meshes of their own, and each method has one cutoff for them and the slab. Atoms count as bonded within 1.22 times the sum of their covalent radii plus 0.1 Å, and hollows of different stacking aren't told apart. Wavenumbers are with the slab held still, so by the reduced mass the stretch of a bond to one of its atoms is too low, by up to about half where that atom is much the lighter.", "search": "The learned potential PET-MAD relaxed 112 starts, which were made by docking it at random sites. It then tried 64 changes to the lowest. Another learned potential relaxed 144 more starts. DFT relaxed 4 of the proposed structures.", "known_errors": ["Against 9 binding energies of H, O and small molecules on Ru, Rh and Ir, derived from measurements, the mean absolute error was 0.33 eV (29% of the mean size) in rev-vdW-DF2, 0.49 (43%) in r²SCAN+rVV10, 0.33 (29%) in optB88-vdW and 0.29 (25%) in RPBE. In rev-vdW-DF2, all of them were too strong. RPBE's error is mostly that of NH₃ and two alkanes, which it binds too weakly or not at all. In rev-vdW-DF2, 7 differences between them of over 0.2 eV (0.61 on average) were 25% off, and 100% had the right sign. So rev-vdW-DF2 missed our pass mark (0.2 eV and 25%, with differences under 50% off and 85% right in sign). Trends between faces are barely tested. No measured case had a halogen, a precursor or a large ligand, or was on Mo or a compound.", "In all 26 whole reactions that were checked against tabulated enthalpies (of metal halides, carbonyls and RuO₄), all four methods put the way from the gaseous precursor to the film too far uphill, by a mean 1.6 to 1.9 eV a molecule (47% to 57% of the mean size). Their spread doesn't show this error, and how it's shared among the steps is unknown.", "A random 75 early fragments were searched again, about three times as hard and from another seed. In rev-vdW-DF2 that found a state over 0.1 eV lower (3% of a mean formation energy) in 6 of them, by at most 0.8 eV. The larger ones among them had had about 50 to 65 starts on PET-MAD, where later ones have 112."], "first_starts_that_became_something_else_on_PET-MAD": {"AlCl* + Cl*": 15}, "formation_energy_eV": {"reaction": "Al(solid) + 2 HCl(g) → AlCl2* + H2(g)", "rev-vdW-DF2": -3.72, "r²SCAN+rVV10": -3.84, "optB88-vdW": -3.96, "RPBE": -3.15, "range": "0.81 eV, 22% of their mean size (0.24 eV without RPBE)", "signs": "agree"}, "in_rev-vdW-DF2": {"bonded": "Al to 2 Al; Cl to 1 Al", "bonds_to_the_slab_Å": {"Al1–Al(s)": [2.59, 2.65], "Cl2–Al(s)": [2.32]}, "own_bonds_Å": {"Al1–Cl2": 2.4, "Al1–Cl3": 2.12}, "bader_charge_e": -0.85, "bader_charges_e": {"Al1": 0.85, "Cl2": -0.89, "Cl3": -0.81}, "work_function_eV": {"clean": 4.22, "with_it": 4.98}, "largest_move_of_a_slab_atom_Å": 0.12, "poses_and_their_eV_above_it_on_the_structures_mesh": [["Al to 2 Al; Cl to 1 Al", 0.0], ["Al to 4 Al; Cl to 1 Al (×2)", 0.21]], "structure_Å": "Al1 0.00 0.00 2.16; Cl2 2.05 1.24 2.33; Cl3 -0.53 -0.29 4.20; Al(s) -1.61 0.38 0.08; Al(s) 0.73 -1.33 0.06; Al(s) 2.30 1.10 0.02"}, "run_times": ["a search for a fragment's poses with the learned potential PET-MAD (87 atoms): 271 s on 16 vCPUs (AMD EPYC).", "relaxations with a learned potential, and not DFT (87 atoms): 18 s on one shared H100.", "rev-vdW-DF2 relaxation of a slab, 5 runs (84 to 87 atoms): 53 to 180 s each on 16 vCPUs (AMD EPYC, Intel Xeon).", "rev-vdW-DF2 single point on a slab, with a search for lower electronic states, 3 runs (84 to 87 atoms): 25 to 516 s each on 16 vCPUs (AMD EPYC, Intel Xeon).", "r²SCAN+rVV10 single point on a slab, with a search for lower electronic states, 2 runs (84 to 87 atoms): 214 to 438 s each on 16 vCPUs (Intel Xeon).", "optB88-vdW single point on a slab, with a search for lower electronic states, 2 runs (84 to 87 atoms): 37 to 100 s each on 16 vCPUs (AMD EPYC, Intel Xeon).", "RPBE single point on a slab, with a search for lower electronic states, 2 runs (84 to 87 atoms): 34 to 58 s each on 16 vCPUs (AMD EPYC, Intel Xeon).", "rev-vdW-DF2 force constants of an adsorbate by finite differences in the DFT code (87 atoms): 246 s on 16 vCPUs (Intel Xeon)."]}